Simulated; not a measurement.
{"material": "amorphous SiO₂/largely crystalline HfO₂ with an oxide layer of 75% Ce and 25% Ta", "family": "dipole layers between amorphous silica and largely crystalline hafnia", "design": {"dopant": "Ce", "codopant": "Ta", "share": 25}, "added_cations_1e14_per_cm2": {"Ce": 5.44, "Ta": 1.81}, "method": "Learned potentials made this structure. NEP89 quenched the two films, and PET-MAD relaxed them, and then, with every mass set to 25 u, melted the middle of the stack at 5000 K, held it at 3200 K for 4.5 ps, cooled it to 1400 K in 9 ps and then to 100 K, and relaxed it. r²SCAN at 500 eV (PAW, Γ point, dipole correction) then relaxed it for up to 12 steps, towards 0.12 eV/Å. Atoms tagged 0 stayed where the potentials put them, and those tagged 2 moved as one body. The undoped stacks' and crystalline oxides' values were calculated beforehand in the DFT code, with the same PAW files. A threshold shift is the vacuum step of a blank, which is the same stack with a layer of HfO₂, less this stack's.", "check_against_measurements": "This method missed its check: for six elements, differences between mean shifts were 0.32 V off, where 0.25 was allowed and predicting no change gives 0.44. That supports a large change's direction, and not its size. The other quantities are unchecked. No measured shift was compared for Ce.", "limits": "There is no silicon channel, gate metal or fixed charge, and the layer was put at the interface by hand. The potentials have no explicit long-range electrostatics. PET-MAD's energies favour large dipoles more than r²SCAN's do, so it probably exaggerates differences between layers. The slab's free faces can set its gap. The melt's height is fixed by an assumed volume for each oxide, which the added thickness mostly repeats.", "note": "This is one small glass. Its step scatters from glass to glass by 0.6 to 1.2 V, depending on the layer, so only the mean of many is a prediction. A state's shares are as the DFT code divides it among the atoms, and another division would give other shares.", "zero_of_the_shifts": "The blank only adds HfO₂ to HfO₂, which should shift nothing, yet its vacuum step lies 0.26 ± 0.05 V from that of the stack with no layer, for an unknown cause. So the zero of these shifts is unsure by about that much, and those from the blank were mostly more negative than the measured ones.", "threshold_shift_of_all_cells_V": {"mean": -0.373, "standard_error": 0.055, "cells": 120, "mean_from_the_stack_with_no_layer": -0.098}, "r2SCAN": {"vacuum_step_hafnia_less_silica_eV": -0.891, "slab_gap_eV": 1.565, "highest_filled_state_shares": {"O": 0.95, "Si": 0.0, "Hf": 0.04, "Ta": 0.0, "Ce": 0.0}, "lowest_empty_state_shares": {"O": 0.05, "Si": 0.0, "Hf": 0.0, "Ta": 0.0, "Ce": 0.94}, "threshold_shift_V": -0.735, "largest_force_left_eV_per_angstrom": 0.048, "dopants": {"Ce": {"effective_coordination_number": 5.04, "oxygen_bond_angstrom": 2.214, "share_of_its_oxygens_on_Si": 0.26, "share_of_its_oxygens_on_Hf": 0.43}, "Ta": {"effective_coordination_number": 4.61, "oxygen_bond_angstrom": 1.915, "share_of_its_oxygens_on_Si": 0.2, "share_of_its_oxygens_on_Hf": 0.4}}, "Si_O_Si_bridges": 44, "oxygens_on_one_Si": 8, "O_O_bonds": 0}, "structure_from_the_learned_potentials": {"cell_angstrom": [10.5, 10.5, 30.0], "elements": "O Si O O O O O O O O O O O Si Si Si O O Si Si O O O O Si Si O Si Si O Si O Si O O O O Si O Si Si O O O Si O O O O O Si O O O O O O O Si O Si O Si O O Si Si Si Si O O O O Hf O O O Hf O O O Hf O O Hf O O Hf Hf O O Hf O O O O Hf O O O O Hf Hf O Hf O Hf Hf O Hf O O O Hf O O Hf O O Hf O O O Hf Hf O Hf O O O O Hf Hf O O Hf O O O O O Hf O O Ta O O Ce O Ce O O O Ta O Ce O Ce O O O Ce O O Ce O O O O", "tags": "1001100011101111001100100000111001101100011111010110100111100001110011001211212221112211222111111221212222212112122211212211211122122112211122211111111111111111111111111", "positions_angstrom": [[8.618, 7.52, 12.397], [8.002, 7.991, 6.259], [7.133, 3.147, 7.63], [7.992, 6.502, 9.638], [1.106, 5.956, 10.654], [8.863, 3.274, 5.723], [6.727, 7.056, 5.873], [1.797, 2.548, 8.709], [9.509, 7.67, 15.017], [5.258, 10.442, 13.328], [2.455, 6.289, 13.689], [3.029, 1.208, 6.795], [10.409, 9.641, 12.234], [6.951, 0.122, 13.242], [0.589, 4.628, 11.463], [3.986, 6.733, 13.873], [7.755, 9.486, 5.598], [6.931, 1.698, 5.374], [4.891, 4.942, 11.644], [4.076, 9.638, 12.447], [6.109, 5.636, 8.006], [7.339, 0.576, 7.734], [10.449, 3.554, 10.405], [2.779, 5.827, 8.611], [5.842, 5.8, 6.418], [6.678, 1.872, 8.501], [9.803, 2.257, 8.178], [6.895, 0.259, 6.175], [4.337, 8.766, 9.636], [4.371, 6.548, 15.431], [1.769, 2.74, 13.43], [10.271, 7.116, 8.391], [10.006, 3.238, 6.86], [2.555, 10.235, 12.197], [5.206, 3.354, 11.698], [5.298, 10.439, 6.177], [1.794, 3.789, 12.187], [6.757, 2.776, 11.614], [10.113, 4.796, 7.306], [2.876, 5.554, 7.011], [8.895, 7.682, 9.049], [6.987, 2.13, 10.099], [7.703, 3.999, 12.079], [4.714, 9.62, 10.955], [9.006, 8.936, 11.744], [0.824, 1.481, 12.989], [8.03, 8.326, 7.844], [6.022, 5.554, 10.687], [1.516, 6.285, 6.426], [10.164, 0.414, 15.537], [1.016, 0.292, 11.91], [4.183, 9.732, 8.343], [7.005, 1.703, 12.829], [0.881, 2.665, 6.211], [4.234, 6.1, 6.288], [9.202, 8.8, 10.143], [4.082, 8.203, 13.184], [3.0, 7.905, 10.061], [2.57, 6.331, 10.1], [3.01, 3.944, 6.818], [10.464, 6.344, 6.967], [6.355, 4.455, 5.603], [4.367, 0.51, 7.381], [10.167, 5.197, 12.658], [0.649, 0.96, 10.426], [6.401, 6.387, 9.389], [2.219, 2.569, 7.13], [7.271, 3.165, 6.018], [0.381, 2.29, 9.474], [5.574, 7.771, 9.349], [9.401, 7.14, 5.961], [5.075, 1.674, 8.283], [0.354, 5.987, 16.719], [9.163, 10.134, 24.199], [0.492, 9.97, 20.679], [9.109, 9.667, 19.146], [5.663, 8.67, 22.805], [9.164, 5.844, 20.477], [2.163, 0.893, 22.619], [2.164, 3.418, 22.807], [7.414, 0.927, 24.574], [7.327, 8.663, 19.244], [2.263, 9.791, 18.787], [7.877, 2.483, 16.908], [7.412, 7.552, 23.095], [3.912, 6.178, 24.566], [0.129, 9.058, 17.152], [3.725, 3.247, 18.907], [2.164, 10.135, 24.2], [3.914, 8.986, 24.626], [9.161, 0.887, 22.616], [5.645, 0.814, 20.448], [0.356, 4.727, 20.751], [7.697, 9.865, 12.028], [3.071, 0.068, 15.618], [7.428, 7.311, 20.925], [7.541, 3.213, 18.9], [3.914, 0.928, 24.57], [2.164, 8.668, 22.808], [7.023, 6.176, 15.318], [5.664, 6.144, 22.613], [2.147, 5.827, 20.426], [3.913, 2.303, 23.099], [9.163, 3.413, 22.81], [5.664, 4.887, 24.195], [7.41, 3.737, 24.625], [3.912, 7.554, 23.097], [0.373, 3.219, 19.247], [7.412, 8.986, 24.622], [3.936, 8.561, 19.382], [2.012, 4.415, 18.929], [0.415, 3.734, 24.625], [2.206, 7.313, 19.065], [5.664, 10.136, 24.199], [9.165, 8.665, 22.807], [0.411, 6.176, 24.575], [9.114, 0.6, 20.566], [3.929, 7.286, 20.993], [9.167, 6.137, 22.614], [2.185, 0.612, 20.559], [2.158, 6.142, 22.616], [3.914, 3.737, 24.625], [3.871, 2.044, 20.874], [0.413, 8.548, 19.202], [0.413, 7.548, 23.1], [9.148, 7.17, 18.937], [5.671, 5.965, 20.521], [3.532, 2.202, 17.007], [0.414, 8.984, 24.626], [7.413, 6.178, 24.566], [7.29, 10.047, 20.756], [2.163, 4.886, 24.198], [7.412, 2.3, 23.1], [0.356, 7.251, 20.9], [0.314, 2.474, 17.187], [0.414, 2.3, 23.099], [5.663, 3.42, 22.804], [2.048, 1.873, 19.0], [7.294, 4.76, 20.355], [0.438, 2.013, 20.982], [5.666, 0.894, 22.618], [9.164, 4.885, 24.199], [0.411, 0.925, 24.57], [9.136, 4.717, 15.096], [5.524, 5.176, 16.259], [0.984, 3.399, 14.685], [5.591, 9.837, 18.897], [8.0, 5.722, 13.32], [7.675, 10.306, 14.656], [0.746, 5.651, 14.77], [7.854, 8.596, 17.093], [4.05, 4.775, 20.394], [6.96, 4.91, 17.607], [9.148, 9.247, 15.898], [5.512, 3.646, 15.268], [9.346, 2.436, 15.582], [7.374, 2.049, 20.928], [4.545, 1.604, 15.329], [4.408, 4.711, 17.676], [3.261, 2.312, 13.826], [5.061, 5.725, 13.072], [8.71, 6.096, 16.94], [3.518, 5.422, 11.021], [9.286, 4.525, 18.748], [1.623, 0.654, 16.96], [9.142, 1.98, 19.146], [5.609, 7.287, 18.99], [5.668, 2.334, 18.968], [3.911, 9.986, 20.795]]}, "structure_after_r2SCAN": {"cell_angstrom": [10.5, 10.5, 30.0], "elements": "O Si O O O O O O O O O O O Si Si Si O O Si Si O O O O Si Si O Si Si O Si O Si O O O O Si O Si Si O O O Si O O O O O Si O O O O O O O Si O Si O Si O O Si Si Si Si O O O O Hf O O O Hf O O O Hf O O Hf O O Hf Hf O O Hf O O O O Hf O O O O Hf Hf O Hf O Hf Hf O Hf O O O Hf O O Hf O O Hf O O O Hf Hf O Hf O O O O Hf Hf O O Hf O O O O O Hf O O Ta O O Ce O Ce O O O Ta O Ce O Ce O O O Ce O O Ce O O O O", "tags": "1001100011101111001100100000111001101100011111010110100111100001110011001211212221112211222111111221212222212112122211212211211122122112211122211111111111111111111111111", "positions_angstrom": [[8.45, 7.61, 12.309], [8.002, 7.991, 6.259], [7.133, 3.147, 7.63], [7.978, 6.513, 9.642], [1.046, 6.004, 10.622], [8.863, 3.274, 5.723], [6.727, 7.056, 5.873], [1.797, 2.548, 8.709], [9.25, 7.626, 14.868], [5.063, 10.463, 13.261], [2.317, 6.254, 13.584], [3.029, 1.208, 6.795], [10.203, 9.74, 12.246], [6.736, 0.115, 13.117], [0.502, 4.683, 11.42], [3.822, 6.761, 13.762], [7.755, 9.486, 5.598], [6.931, 1.698, 5.374], [4.823, 4.956, 11.606], [3.891, 9.669, 12.374], [6.109, 5.636, 8.006], [7.339, 0.576, 7.734], [10.398, 3.61, 10.342], [2.779, 5.827, 8.611], [5.842, 5.8, 6.418], [6.678, 1.872, 8.501], [9.803, 2.257, 8.178], [6.895, 0.259, 6.175], [4.297, 8.769, 9.624], [4.19, 6.688, 15.329], [1.643, 2.78, 13.383], [10.271, 7.116, 8.391], [10.006, 3.238, 6.86], [2.371, 10.241, 12.156], [5.126, 3.368, 11.638], [5.298, 10.439, 6.177], [1.69, 3.829, 12.146], [6.672, 2.785, 11.587], [10.113, 4.796, 7.306], [2.876, 5.554, 7.011], [8.895, 7.682, 9.049], [6.962, 2.132, 10.096], [7.638, 3.962, 12.094], [4.589, 9.686, 10.915], [8.848, 9.021, 11.674], [0.665, 1.536, 12.962], [8.03, 8.326, 7.844], [6.006, 5.564, 10.701], [1.516, 6.285, 6.426], [9.859, 0.436, 15.39], [0.853, 0.34, 11.894], [4.183, 9.732, 8.343], [6.843, 1.707, 12.81], [0.881, 2.665, 6.211], [4.234, 6.1, 6.288], [9.18, 8.844, 10.102], [3.917, 8.208, 13.045], [2.946, 7.926, 10.022], [2.515, 6.357, 10.078], [3.01, 3.944, 6.818], [10.464, 6.344, 6.967], [6.355, 4.455, 5.603], [4.367, 0.51, 7.381], [10.038, 5.257, 12.58], [0.552, 0.994, 10.406], [6.385, 6.394, 9.393], [2.219, 2.569, 7.13], [7.271, 3.165, 6.018], [0.363, 2.325, 9.459], [5.546, 7.773, 9.387], [9.401, 7.14, 5.961], [5.075, 1.674, 8.283], [0.086, 6.018, 16.629], [8.754, 10.203, 23.968], [0.101, 10.033, 20.467], [8.732, 9.722, 18.918], [5.253, 8.739, 22.575], [8.764, 5.891, 20.28], [1.753, 0.962, 22.388], [1.754, 3.487, 22.577], [7.004, 0.996, 24.344], [6.943, 8.719, 19.018], [1.875, 9.856, 18.579], [7.473, 2.554, 16.683], [7.002, 7.621, 22.865], [3.502, 6.247, 24.336], [-0.174, 9.055, 16.967], [3.32, 3.294, 18.697], [1.754, 10.204, 23.97], [3.505, 9.055, 24.396], [8.752, 0.956, 22.385], [5.249, 0.865, 20.214], [-0.04, 4.79, 20.535], [7.497, 9.924, 11.869], [2.868, 0.049, 15.527], [7.025, 7.382, 20.696], [7.148, 3.245, 18.72], [3.504, 0.997, 24.34], [1.754, 8.737, 22.577], [6.794, 6.145, 15.14], [5.254, 6.213, 22.383], [1.762, 5.893, 20.211], [3.503, 2.372, 22.869], [8.753, 3.482, 22.58], [5.254, 4.956, 23.965], [7.0, 3.806, 24.395], [3.502, 7.623, 22.866], [-0.016, 3.276, 19.046], [7.002, 9.055, 24.392], [3.549, 8.626, 19.156], [1.626, 4.466, 18.739], [0.005, 3.804, 24.395], [1.823, 7.368, 18.849], [5.254, 10.205, 23.968], [8.755, 8.734, 22.577], [0.001, 6.245, 24.345], [8.727, 0.65, 20.341], [3.538, 7.348, 20.758], [8.757, 6.206, 22.384], [1.794, 0.67, 20.341], [1.748, 6.211, 22.386], [3.504, 3.806, 24.394], [3.467, 2.111, 20.63], [0.034, 8.6, 19.014], [0.003, 7.617, 22.87], [8.756, 7.213, 18.744], [5.287, 6.04, 20.299], [3.13, 2.24, 16.81], [0.004, 9.053, 24.396], [7.003, 6.248, 24.336], [6.894, 10.109, 20.513], [1.753, 4.955, 23.968], [7.002, 2.369, 22.87], [-0.035, 7.308, 20.683], [-0.067, 2.541, 16.978], [0.004, 2.369, 22.869], [5.253, 3.489, 22.574], [1.642, 1.925, 18.775], [6.901, 4.819, 20.15], [0.04, 2.072, 20.756], [5.256, 0.963, 22.388], [8.754, 4.954, 23.968], [0.001, 0.994, 24.34], [8.939, 4.743, 14.969], [5.212, 5.193, 16.108], [0.873, 3.449, 14.636], [5.204, 9.912, 18.648], [7.844, 5.798, 13.226], [7.434, 10.235, 14.514], [0.596, 5.671, 14.716], [7.542, 8.599, 16.875], [3.683, 4.844, 20.131], [6.571, 4.987, 17.477], [8.865, 9.228, 15.713], [5.21, 3.661, 15.116], [9.011, 2.481, 15.398], [6.968, 2.115, 20.678], [4.361, 1.578, 15.3], [3.968, 4.733, 17.393], [3.117, 2.274, 13.738], [4.949, 5.753, 13.03], [8.422, 6.103, 16.784], [3.46, 5.438, 10.984], [8.889, 4.562, 18.544], [1.306, 0.702, 16.741], [8.76, 2.022, 18.918], [5.222, 7.352, 18.752], [5.268, 2.378, 18.716], [3.531, 10.048, 20.568]]}, "run_times": ["melt and quench of 2 cells with the learned potential PET-MAD, 64 runs (169 atoms): 2,068 to 5,326 s each on 4 vCPUs (AMD EPYC, Intel Xeon).", "r²SCAN relaxation, 127 runs (169 atoms): 461 to 5,617 s each on 16 vCPUs (AMD EPYC, Intel Xeon).", "HSE06 single point, 4 runs (169 atoms): 771 to 1,297 s each on 16 vCPUs (AMD EPYC, Intel Xeon)."]}